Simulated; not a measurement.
{"formula": "Ba2SiSe2S2", "space_group": "P2_1/m", "property": "effective masses", "method": {"name": "r²SCAN+rVV10 without spin–orbit coupling or phonons, as the bare bands' conductivity masses, averaged over each edge's carriers at 300 K", "program": "The DFT code and BoltzTraP2 26.3.1", "known_error": "In our tests against HSE06 with spin–orbit coupling, r²SCAN's mean masses were 8% off for the electrons of 12 semiconductors and 13% off for the holes of nine, which were mostly too light."}, "notes": ["A carrier's mass is the harmonic mean over directions.", "The distance to the next band is the least at one k-point, among the states within 0.1 eV of the edge.", "Coordinates of k are in the reciprocal axes of the conventional cell.", "The remaining notes are on the crystal's structure and ground state.", "The gap in r²SCAN+rVV10 is typically 20 to 30% too narrow, by our tests."], "values": {"electron_mass_mₑ": 0.64, "electron_masses_by_direction_mₑ": {"along b": 0.51, "at 17° from the normal to the ab plane": 0.65, "at 17° from a": 0.85}, "electron_density_of_states_mass_mₑ": 1.0, "effective_density_of_conduction_states_at_300_K_per_cm3": 2.5e+19, "conduction_bottom_at": "near k = (0.17, 0, 0.16)", "distance_to_the_next_conduction_band_eV": 0.22, "hole_mass_mₑ": 0.63, "hole_masses_by_direction_mₑ": {"along b": 0.22, "along c": 7.5, "normal to the bc plane": 39}, "hole_density_of_states_mass_mₑ": 3.0, "effective_density_of_valence_states_at_300_K_per_cm3": 1.3e+20, "valence_top_at": "Γ", "distance_to_the_next_valence_band_eV": 0.08}, "structure": {"cell": {"a": 6.559, "b": 6.989, "c": 9.113, "beta": 109.89}, "sites": [["Ba", "2e", 0.1688, 0.25, 0.4053], ["Ba", "2e", 0.296, 0.25, 0.9637], ["Si", "2e", 0.6958, 0.25, 0.7797], ["Se", "4f", 0.476, 0.5079, 0.7128], ["S", "2e", 0.8459, 0.25, 0.029], ["S", "2e", 0.9145, 0.25, 0.6542]], "relaxed_in": "r²SCAN+rVV10", "starting_structure": "a calculated one from the Open Quantum Materials Database"}, "ground_state": {"method": "r²SCAN+rVV10", "program": "dft", "energy_above_hull_meV_per_atom": 37, "magnetic_order": "none"}, "notes_on_the_results": {"notes": ["The remaining notes are on the crystal's structure and ground state.", "The crystal lies 37 meV per atom above another structure of this formula, one from OQMD in space group P2_1/m too but with its atoms arranged differently."]}, "run_times": {"this_property": ["r²SCAN+rVV10 single point with band energies, 6 runs (14 atoms, 24 k-points): from 8 s (bands at 48 k-points) to 34 s (bands at 320 k-points) on 16 vCPUs (AMD EPYC), summing to 2.2 min.", "r²SCAN+rVV10 single point with band energies (14 atoms, 24 k-points, bands at 1 k-point): 12 s on 4 vCPUs (AMD EPYC).", "BoltzTraP2, band interpolation and Boltzmann transport (14 atoms, 6 bands, 765 irreducible k-points): 29 s on 4 vCPUs (AMD EPYC).", "Together these used 38 vCPU-minutes."]}}